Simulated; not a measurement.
{"formula": "YNi", "space_group": "Pnma", "property": "an error bar on a formation energy", "method": {"name": "BEEF-vdW's ensemble, starting from the crystal as relaxed in r²SCAN", "program": "VASP 6.6.1", "settings": {"compare": "elements"}, "run_in": "BEEF-vdW", "as_run": ["Energies in BEEF-vdW, by VASP. Each spread is one standard deviation over its ensemble of functionals, with the structures and densities held.", "The crystal was relaxed again in BEEF-vdW, without spin, as its ground state had no moments, and its volume grew by 0.7%."], "by_quantity": ["formation energy: BEEF-vdW, with its ensemble's spread"], "in_general": "The crystal, its elements and competing phases are relaxed in BEEF-vdW, which has an ensemble of variants (Wellendorff et al., 2012). All variants are GGAs with the same dispersion, so their spread misses shared errors. Of our 124 nonmagnetic compounds, 65% had a measured enthalpy within one spread. BEEF-vdW's formation enthalpies averaged 0.18 eV per atom too shallow for insulators, 0.12 for carbides, nitrides and borides, and about right for intermetallics. VASP gives the energies, their parts, forces and stresses, and ASE makes the ensemble's members from the parts. Our own scripts step the structures to their minima, take differences between phases, and work out the members' spread and shares."}, "notes": ["Energies in BEEF-vdW, by VASP. Each spread is one standard deviation over its ensemble of functionals, with the structures and densities held.", "It wasn't set against any competing phase."], "values": {"formation_energy_in_BEEF-vdW_in_eV_per_atom": -0.47, "spread_of_the_formation_energy_over_BEEF-vdW's_ensemble_in_eV_per_atom": 0.129}, "structure": {"cell": {"a": 7.184, "b": 4.072, "c": 5.493}, "sites": [["Y", "4c", 0.1803, 0.25, 0.1322], ["Ni", "4c", 0.035, 0.25, 0.6182]], "relaxed_in": "r²SCAN", "starting_structure": "a measured one from the Crystallography Open Database"}, "notes_on_the_results": {"notes": ["The crystal was relaxed again in BEEF-vdW, without spin, as its ground state had no moments, and its volume grew by 0.7%.", "Formation energy: −0.470 eV per atom, with a spread of 0.129, from hcp Y (space group P6_3/mmc) and ferromagnetic fcc Ni (space group Fm-3m)."], "on_the_method": {"uncertainty_of_the_calculation": {"formation energy": "0.13 eV per atom"}}}, "run_times": {"this_calculation": ["VASP, BEEF-vdW single point, 2 runs (8 atoms): 44 s (36 k-points, light settings) and 4.0 min (280 k-points) on 16 vCPUs (AMD EPYC).", "The learned potential PET-OMat, finite-difference Hessian to precondition DFT's relaxation, 2 runs (8 atoms): 12 to 13 s each on 4 vCPUs (AMD EPYC).", "VASP, BEEF-vdW relaxation, 2 runs (8 atoms): 22 min (120 k-points, 9 steps) and 60 min (280 k-points, 24 steps) on 16 vCPUs (AMD EPYC).", "VASP, BEEF-vdW single point with its error ensemble, 3 runs: from 35 s (2 atoms, 2,250 k-points) to 4.1 min (8 atoms, 280 k-points) on 16 vCPUs, summing to 5.4 min.", "Together these used 25 vCPU-hours."]}}